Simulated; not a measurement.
{"formula": "HfTi3O8", "space_group": "P-1", "property": "point defect", "of": {"defect": "Hf on Ti's site", "site": ["Ti", "2i", 0.2172, 0.2761, 0.7245]}, "method": {"name": "HSE06 supercell at one k-point, with the atoms held where r²SCAN left them after a search in PBEsol, and corrected for its size", "program": "VASP 6.6.1, with our DFT code for the band gap and the permittivities, and pydefect 0.10.1 for the correction", "known_error": "This sort of defect wasn't checked systematically, but donors' levels deeper than 0.1 eV were 0.3 eV from measured ones on average, and anion vacancies' 0.5 eV; it binds localised holes less deeply than our study in r²SCAN, by up to 2 eV in the widest gaps."}, "notes": ["VASP then ran HSE06 on three of the defect's structures and on the perfect cell, with the atoms held. Those are the states that were stable in r²SCAN or might become so, and the hybrid hasn't tested any other charge. The valence-band top is the perfect cell's highest level, moved by r²SCAN's step from its k-point to the true top, and the gap of 4.1 eV is HSE06's by our DFT code. These values leave out spin–orbit coupling, which hardly changes the ground state's gap.", "Where Hf has a partly filled d or f shell, its levels are less sure, since its structures and spins are r²SCAN's, and a hybrid too can misplace such a shell.", "An electron that might trap itself beside it wasn't sought. This Hf has no valence electron left to give once the defect's charge is 0, so at +2 the further holes are on the host's atoms, some of which may have formed a new bond. Only the nearest neighbours are listed, so longer bonds may be left out.", "In such a compound of Ti, HSE06's gap may be too wide as well as too narrow, and the levels' depths err with it.", "The remaining notes are on the crystal's structure and ground state.", "The gap in r²SCAN is typically 20 to 30% too narrow, by our tests."], "caution": "Some of these results are doubtful; see the notes after them.", "structure": {"cell": {"a": 4.891, "b": 5.16, "c": 9.853, "alpha": 91.16, "beta": 90.99, "gamma": 99.23}, "sites": [["Hf", "2i", 0.2148, 0.2923, 0.228], ["Ti", "2i", 0.2172, 0.2761, 0.7245], ["Ti", "2i", 0.2349, 0.7904, 0.5234], ["Ti", "2i", 0.2372, 0.7901, 0.0265], ["O", "2i", 0.0377, 0.0412, 0.3764], ["O", "2i", 0.0461, 0.0427, 0.8702], ["O", "2i", 0.0598, 0.5562, 0.3781], ["O", "2i", 0.0687, 0.5327, 0.881], ["O", "2i", 0.4231, 0.6312, 0.6524], ["O", "2i", 0.4411, 0.1368, 0.5934], ["O", "2i", 0.4409, 0.6567, 0.1605], ["O", "2i", 0.4441, 0.1448, 0.0863]], "relaxed_in": "r²SCAN", "starting_structure": "an ordered model of a disordered alloy, made by putting other elements into a structure from the Materials Project or the Crystallography Open Database and relaxing it with the learned potential PET-OMat"}, "values": {"host_band_gap_eV": 4.06, "stable_charges": [2, 0], "transition_levels": [{"charges": "+2/0", "above_valence_band_eV": 0.39, "below_conduction_band_eV": 3.67}]}, "ground_state": {"method": "r²SCAN", "program": "our DFT code", "energy_above_hull_meV_per_atom": 50, "magnetic_order": "none"}, "notes_on_the_results": {"notes": ["Charges from +2 to −2 were calculated, in a supercell of 96 atoms whose images lie 10.3 Å apart. There, at one mean-value k-point, away from Γ, VASP relaxed 17 defect structures with PBEsol, and then, with r²SCAN, the best at each charge that the defect held. A relaxation stops, often at its first step in the second functional, once it is predicted to gain under 4 meV more in the first or 8 meV in the second, and that gain is counted. One that runs out of steps may have up to 50 meV left. The size correction (after Kumagai and Oba) uses a static permittivity of 20 to 37 by axis. Of three sites it is on the one that is lowest at a charge of 0, by 0.12 and 0.24 eV in PBEsol. Its other charges were started only there, and on another site its levels may differ.", "As the Fermi level rises through the gap, the defect's charge goes from +2 to 0. (+2/0) lies 0.39 eV above the valence-band top and 3.67 eV below the conduction-band bottom. It takes more than one electron at once (negative U), and there the charge +1 lies 0.15 eV higher. No negative state was found to be stable in the gap.", "Counting from the valence-band top, the study from r²SCAN's energies, in the same gap, has (+2/+1) unsettled at 0.26 eV; (+1/0) at 0.27 eV. That study's energy at a charge of +1 isn't plain r²SCAN's, whose self-interaction tends to spread a carrier. The trapped hole's energy is taken from its orbital, as calculated in the same structure without that carrier.", "At a charge of 0, it has 7 O at 2.04 to 2.17 Å, where Ti had 7 O at 1.91 to 2.22 Å. At a charge of +2, it has 7 O at 2.04 to 2.14 Å, where Ti had 7 O at 1.91 to 2.22 Å, and one O atom has moved 1.1 Å off its site.", "At a charge of +2, HSE06 leaves a force of 1.3 eV/Å, net of any in the perfect cell, on an atom, so that state might gain up to some tenths of an eV by relaxing."]}, "run_times": {"this_property": ["Our DFT code, r²SCAN single point (24 atoms, 40 k-points): 13 s on 4 vCPUs (AMD EPYC).", "Our DFT code, HSE06 single point with band energies (24 atoms, 50 k-points, bands at 5 k-points): 3.5 min on 16 vCPUs (AMD EPYC).", "Our DFT code, r²SCAN single point with band energies (24 atoms, 96 k-points, bands at 4 k-points): 9 s on 16 vCPUs (AMD EPYC).", "Our DFT code, r²SCAN DFPT Γ-point phonons, permittivity and Born charges with their ground state (24 atoms, 64 k-points, 64-point k-mesh for the density and further k-points of its own for the field's response): 1.7 min on 16 vCPUs (AMD EPYC).", "pydefect, finite-size charge corrections, 23 runs: 2 to 6 s each on 4 vCPUs, summing to 61 s.", "Its runs, timed or not, include those on the perfect crystal, and the semilocal search for the defect's structures."]}}